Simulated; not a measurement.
{"formula": "RbHgMnBr5", "space_group": "C2/c", "property": "refractive index and optical absorption", "method": {"name": "r²SCAN+U+rVV10 by independent particles, moved to HSE06's gap, without excitons, local fields, phonons or spin–orbit coupling", "program": "dft", "known_error": "We have no test on magnets, and in our tests on 54 other crystals with direct gaps over 1.2 eV, it missed the refractive index measured below the gap by 3% on average."}, "notes": ["In a magnet one shift for all transitions is crude, and those within an ion's own shell, which colour many such crystals, are missing. If p, d or f levels of Hg form a band edge, spin–orbit coupling mixes them, which can brighten a weak or forbidden transition, though not one that parity forbids, and can shrink the spread between polarisations.", "The onsets share the error of HSE06's gap. We have no test on such magnets, and in our tests on 44 magnetic insulators of 3d metals HSE06 missed the measured gap by 0.7 eV on average.", "The remaining notes are on the crystal's structure and ground state.", "In our tests on five chlorides and bromides, the gap in r²SCAN with a U was up to 1.5 eV too narrow.", "r²SCAN+U+rVV10 can choose the wrong magnetic order, or give one to a crystal that really has none."], "structure": {"cell": {"a": 9.337, "b": 12.742, "c": 9.562, "beta": 110.82}, "sites": [["Rb", "4e", 0, 0.3568, 0.25], ["Hg", "4a", 0, 0, 0], ["Mn", "4e", 0, 0.6838, 0.25], ["Br", "4e", 0, 0.0861, 0.25], ["Br", "8f", 0.1253, 0.2048, 0.6112], ["Br", "8f", 0.1821, 0.4269, 0.9555]], "relaxed_in": "r²SCAN+U+rVV10 (U = 1.7 eV on Mn)", "starting_structure": "a calculated one from the Alexandria database"}, "values": {"refractive_index_at_long_wavelengths": 1.94, "electronic_permittivity": 3.76, "refractive_index_at_589_nm": 2.05, "refractive_index_at_589_nm_by_polarisation": {"nearly perpendicular to the bc plane": 1.98, "along b": 2.03, "at 5° from c": 2.13}, "birefringence_at_long_wavelengths": 0.117, "birefringence_at_589_nm": 0.145, "abbe_number": null, "onset_of_direct_absorption_at_1_per_μm_eV": 2.73, "onset_above_band_gap_eV": 0.24, "onset_of_direct_absorption_at_10_per_μm_eV": 3.15, "direct_absorption_at_589_nm_per_μm": 0, "efficiency_of_an_ideal_solar_cell_0.5_μm_thick_by_direct_absorption_percent": 7.8}, "ground_state": {"method": "r²SCAN+U+rVV10", "program": "dft", "energy_above_hull_meV_per_atom": 59, "magnetic_order": "antiferromagnetic"}, "notes_on_the_results": {"notes": ["Every transition is moved up by 0.64 eV, which makes the least direct gap 2.49 eV, as in HSE06. That is also its band gap.", "The transition across r²SCAN+U+rVV10's least direct gap is forbidden or nearly so: its Kane energy 2|p|²/m is under 0.01 eV. The first transition at that point whose mean Kane energy is 1 eV or more lies 2.39 eV higher.", "Some polarisation reaches 1 per μm at 2.70 eV, and at 2.81 eV all of them do, a spread of 0.10 eV. The first polarisation lies perpendicular to the bc plane and the last along b, 90° apart.", "Up to 9 eV, the mean ε₂, smoothed by 0.1 eV, has peaks of 2.2 at 3.9 eV, 3.0 at 6.2 eV and 4.0 at 8.0 eV.", "The mean index rises by 0.1307 from 656 to 486 nm, for an Abbe number of 8.0, which doesn't count, since the crystal absorbs at or near those wavelengths.", "Sunlight (AM1.5G) offers 6.3 mA/cm² above the band gap of 2.49 eV, of which a film 500 nm thick on a mirror, with no reflection at its front, absorbs 3.9. With only the radiative loss of a perfect absorber with that gap, a film's efficiency would be 7.8%."]}, "run_times": {"this_property": ["HSE06 single point with band energies (32 atoms, 6 k-points, bands at 6 k-points, spin-polarised): 84 s on 32 vCPUs (Intel Xeon).", "r²SCAN+U+rVV10 single point with independent-particle optics (32 atoms, 48 k-points, 24-point k-mesh for the optics, 360 bands, k·p interpolation between the k-points, spin-polarised): 6.5 min on 16 vCPUs (Intel Xeon).", "r²SCAN+U+rVV10 single point with independent-particle optics (32 atoms, 48 k-points, 1 k-point for the optics, 83 empty bands, spin-polarised): 2.4 min on 16 vCPUs (Intel Xeon).", "Together these used 3.1 vCPU-hours."]}}